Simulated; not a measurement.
{"formula": "Am3Si4", "space_group": "Immm", "property": "plasma frequency and Fermi velocity", "method": {"name": "r²SCAN", "program": "The DFT code and BoltzTraP2 26.3.1", "known_error": "In our tests on 28 metals, its plasma frequencies missed the measured ones by 13% in the median and were mostly too high, most of all in the magnets Fe and FeSn, at 1.7 and 2.6 times the measured."}, "notes": ["BoltzTraP2 interpolated the bands from 272 irreducible k-points. The sums over the Fermi surface are at 300 K, without spin–orbit coupling. The plasma frequency is Drude's, unscreened. All electrons are taken to have one mean free path λ, which isn't calculated. Correlations that make electrons heavier are left out.", "In reality an actinide's 5f bands are much changed by spin–orbit coupling and by correlation, which are left out, so these figures are only a rough guide wherever those bands reach the Fermi level.", "These are the figures of the magnetic order that is given, and can change much with that order.", "The remaining notes are on the crystal's structure and ground state.", "Rough estimates, from structures that learned potentials relaxed, put some other structures of this formula higher, and DFT didn't calculate them.", "Nearly all the compounds of Am from which the hull is built are copies of like elements' compounds, so a missing competing phase is likelier than usual.", "A partly filled 5f shell has several states in r²SCAN, and a calculation can end in one that is up to 0.1 eV per atom above the lowest, with another gap and another ranking of the magnetic orders. In our tests, r²SCAN's volumes for metals with moments on americium ran from 4 to 15% too large. In our tests against measurement, r²SCAN bound trivalent americium too weakly, by about 0.8 eV for each Am atom, and tetravalent by 0.4. So it can make americium divalent where it really isn't.", "The ground state's moments on americium are the spins alone, without the orbital moments that spin–orbit coupling brings. In trivalent americium, the usual kind, the orbital moment cancels the spin, so americium may really have no moment.", "DFT can miss strong correlation in the 5f bands of americium, so the real states at the Fermi level may be quite different.", "r²SCAN can give a metal moments that are too large, or that the real one lacks, and can choose the wrong order."], "caution": "The crystal's structure or ground state is in some doubt; see the notes after the results.", "structure": {"cell": {"a": 3.92, "b": 4.325, "c": 18.033}, "sites": [["Am", "2a", 0, 0, 0], ["Am", "4j", 0.5, 0, 0.1871], ["Si", "4i", 0, 0, 0.4352], ["Si", "4j", 0.5, 0, 0.3617]], "relaxed_in": "r²SCAN", "starting_structure": "a guess, made by putting other elements into another crystal's structure, with its cell estimated from like compounds, by learned potentials and a fit to DFT's volumes"}, "values": {"plasma_frequency_eV": 2.72, "rms_fermi_velocity_1e5_m_per_s": 3.25, "resistivity_times_mean_free_path_1e-16_ohm_m2": 22.8, "lowest_plasma_frequency_eV": 1.89, "highest_plasma_frequency_eV": 3.65, "resistivity_times_mean_free_path_along_best_axis_1e-16_ohm_m2": 13.1, "resistivity_times_mean_free_path_along_worst_axis_1e-16_ohm_m2": 42.5, "spin_polarisation_of_current_percent": 19}, "ground_state": {"method": "r²SCAN", "program": "dft", "energy_above_hull_meV_per_atom": 0, "magnetic_order": "ferrimagnetic"}, "notes_on_the_results": {"notes": ["The plasma frequency is 3.65 eV along a, 2.30 along b and 1.89 along c, with a root mean square of 2.72.", "The resistivity times λ is 13.1 × 10⁻¹⁶ Ω m² along a, 31.7 along b and 42.5 along c, with a harmonic mean of 22.8.", "The mean plasma frequency is 2.10 eV for the majority spin and 1.73 eV for the minority spin, which add in squares. In these sums the two spins have 0.41 and 0.17 states per eV and atom, with root-mean-square velocities of 3.00 and 3.79 × 10⁵ m/s. With one relaxation time, the current's spin polarisation is 19%, in favour of the majority spin.", "The remaining notes are on the crystal's structure and ground state.", "Spin–orbit coupling takes the ground state's density of states at the Fermi level from 0.60 to 1.00 per eV per atom. So large a change may come from a sharp peak, and is then unreliable."]}, "run_times": {"this_property": ["r²SCAN single point with band energies, 3 runs (7 atoms, 640 k-points, spin-polarised): from 76 s (bands at 272 k-points) to 2.2 min (bands at 98 k-points) on 16 vCPUs (Intel Xeon), summing to 5.0 min.", "BoltzTraP2, band interpolation and Boltzmann transport, 2 runs (7 atoms, 14 bands): 7 s (98 irreducible k-points) and 8 s (272 irreducible k-points) on 4 vCPUs (AMD EPYC).", "Together these used 81 vCPU-minutes."]}}